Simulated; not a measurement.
{"formula": "LiAgSe", "space_group": "Pmn2_1", "property": "relaxed structure and formation energy", "method": {"name": "r²SCAN", "program": "dft", "known_error": "On compounds other than oxides and halides in our tests, it missed measured formation enthalpies by 0.06 eV per atom and volumes by 1.6% on average. Its competing phases and elements may have used any of our builds. Put on one zero, their energies agreed within 0.13 meV per atom in nine of ten, but about one magnetic run in fifty ended in another state."}, "notes": ["The hull is built from a list of measured and predicted phases of these elements, in the same method. Most of those were relaxed by a learned potential and then loosely by DFT, which in a few left the potential's cell as it was.", "In our tests the cohesive energies of 22 transition metals missed by 0.4 eV per atom on average, and a compound carries its elements' errors in proportion.", "The formation energy is relative to bcc Li, fcc Ag and trigonal Se.", "r²SCAN puts Cu's and Ag's filled d levels too high, so such a compound's gap is typically 0.6 to 1.1 eV too narrow, and can close."], "values": {"formation_energy_eV_per_atom": -0.76, "energy_above_hull_meV_per_atom": 21, "cohesive_energy_eV_per_atom": 3.08, "band_gap_eV": 1.04, "gap_is_direct": true, "least_direct_gap_eV": 1.04, "density_g_per_cm3": 5.34, "volume_Å3_per_atom": 20.1, "magnetic_order": "none", "dimensions_of_bonding": 3, "is_polar": true, "nearest_neighbours_Å": {"Li–Se": 2.54, "Ag–Se": 2.61}, "neighbours": {"Li": "4 Se (1 at 2.54, 1 at 2.55 and 2 at 2.60 Å), 2 Ag at 3.09 and 3.39 Å and 4 Li at 3.10 Å [LiSe₄ tetrahedron, angles 106 to 124°]", "Ag": "3 Se (1 at 2.61 and 2 at 2.70 Å), 2 Li at 3.09 and 3.39 Å and 4 Ag at 3.15 Å", "Se": "4 Li (1 at 2.54, 1 at 2.55 and 2 at 2.60 Å) and 3 Ag (1 at 2.61 and 2 at 2.70 Å)"}, "lowest_mixture_of_other_formulas": [{"formula": "Ag2Se", "space_group": "P2_12_12_1", "share_of_atoms": 0.5, "formation_energy_eV_per_atom": -0.132, "structure_is_from": "the Materials Project"}, {"formula": "Li2Se", "space_group": "Fm-3m", "share_of_atoms": 0.5, "formation_energy_eV_per_atom": -1.429, "structure_is_from": "the Materials Project"}], "energy_above_that_mixture_meV_per_atom": 21}, "structure": {"cell": {"a": 4.246, "b": 6.325, "c": 4.491}, "sites": [["Li", "2a", 0, 0.0234, 0], ["Ag", "2a", 0, 0.5473, 0.1559], ["Se", "2a", 0, 0.2141, 0.4989]], "relaxed_in": "r²SCAN", "before_relaxation": {"source": "a calculated one from the Open Quantum Materials Database", "space_group": "P2_1", "cell": {"a": 4.331, "b": 4.806, "c": 5.869, "beta": 93.3}, "sites": [["Li", "2a", 0.2381, 0, 0.0506], ["Ag", "2a", 0.1933, 0.8063, 0.5686], ["Se", "2a", 0.2782, 0.4995, 0.2095]]}}, "notes_on_the_results": {"notes": ["DFT reaches this structure both by itself and after a learned potential has taken the relaxation's first steps. No distortion of lower symmetry was looked for, except any that an order of spins or orbitals brings, so the crystal may be unstable against one.", "The crystal's relaxation began in space group P2_1 with 6 atoms in the primitive cell, and ended within 0.03 Å of the higher symmetry of space group Pmn2_1.", "Through its 4 Se, Li shares edges with 4 Li and 1 Ag, and corners with 4 Li (Li–Se–Li 109 to 124°) and 10 Ag. Through its 3 Se, Ag shares an edge with 1 Li, and corners with 10 Li and 6 Ag (Ag–Se–Ag 73 to 104°).", "Another structure of this formula, one from Alexandria in space group F-43m, lies 5 meV per atom above the crystal, which counts as a tie, and has nearly the same volume.", "No moments survive from a start with parallel spins.", "The band gap is direct, at Γ."]}, "run_times": {"relaxation_and_ground_state": ["The learned potential PET-MAD, first guess at the structure, which DFT may not use (6 atoms): 12 s on 4 vCPUs (AMD EPYC).", "r²SCAN single point, 2 runs (6 atoms, 72 k-points, spin-polarised): 17 s each on 4 vCPUs (Intel Xeon).", "r²SCAN relaxation, 4 runs (6 atoms): from 11 s (60 k-points, 2 steps) to 17 s (72 k-points, 5 steps) on 4 vCPUs (Intel Xeon), summing to 58 s.", "r²SCAN relaxation (6 atoms, 300 k-points, 4 steps): 9 s on 16 vCPUs (Intel Xeon).", "r²SCAN single point with band energies, 2 runs (6 atoms, 72 k-points): 8 s (bands at 5 k-points) and 16 s (bands at 160 k-points) on 4 vCPUs (Intel Xeon).", "Together these used 11 vCPU-minutes."]}}